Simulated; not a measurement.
{"material": "amorphous Nb₀.₉Hf₀.₁O₂.₄₅ on monolayer MoS₂", "family": "amorphous insulators on monolayer channels", "design": {"channel": "MoS2", "host": "Nb", "guest": "Hf", "share": 0.1, "nitrogen": 0}, "what": "one cell of amorphous Nb₀.₉Hf₀.₁O₂.₄₅", "formula": "Hf3Nb26O71", "method": "Quenched from the melt with the learned potential PET-MAD, which also gave the vibrations, and relaxed with its cell in r²SCAN (our DFT code). The gap with vibrations is from one snapshot, so its difference from the gap at rest is noisy. A gap is at Γ. It passes over one filled level for every 20 anions, and up to as many empty ones that are spread over fewer than ten atoms. Our DFT code is version 0.2.0, and VASP is version 6.6.1, in our patched build r10. PET-MAD gives forces in two ways, as the gradient of its energy and by a quicker direct prediction, which needn't agree with it. This cell was quenched with the gradient, and the glasses in the method's own check against measurements with the direct forces. The optical permittivity is from r²SCAN in VASP.", "check_against_measurements": {"summary": "This method failed its check, against 20 barriers for holes by photoemission on MoS₂ and WS₂ of one or more layers. A change of insulator was 1.31 eV off (root mean square), where 0.5 was allowed and predicting no change gives 1.28. The values were 1.0 eV off, and the worst, one each of TiO₂ and ZnO, 2.5 eV. Three changes of channel on silica were 0.95 eV off, against 0.57. Six conduction edges by internal photoemission were from 0.4 eV too low to 1.4 eV too high. These figures are from before hydrogen was tethered to the anions in the melt. The channel's gap, which the barrier for electrons subtracts, is unchecked, as are the density, the permittivity and the bonds.", "properties": {}}, "caveats": ["By our own rule, a cell is partly crystallised if its cations' strongest Bragg peak is over half a perfect crystal's. Glassy ones have 0.15 to 0.4 of it, and some lie between.", "The hybrid's gaps of these glasses can miss those of real films by about 2 eV either way. Silica's is 9.9 eV against a measured 8.9 (Afanas'ev and Stesmans, 2000)."], "quench_ps": 14.4, "partly_crystallised": false, "density_g_cm3": 4.398, "optical_permittivity_zz": 4.305, "gap_ev": {"r2scan": 3.437, "hse06": 4.443, "dielectric_dependent_pbe0": 5.047, "dielectric_dependent_pbe0_with_vibrations": 4.805}, "cations": {"Hf": {"anions_around": 6.0, "median_bond_angstrom": 2.084}, "Nb": {"anions_around": 5.308, "median_bond_angstrom": 1.952}}, "largest_force_left_ev_angstrom": 0.026, "structure_from_learned_potential": {"lattice_angstrom": [[11.641, 0.0, 0.0], [0.0, 11.641, 0.0], [0.0, 0.0, 11.641]], "sites_fractional": [["Hf", 0.2957, 0.6887, 0.6427], ["O", 0.9945, 0.6421, 0.1469], ["O", 0.7745, 0.5494, 0.2173], ["O", 0.3447, 0.3319, 0.5459], ["Nb", 0.0121, 0.8855, 0.2801], ["Nb", 0.4118, 0.6325, 0.3479], ["Nb", 0.0865, 0.1544, 0.6219], ["Nb", 0.8057, 0.7521, 0.6443], ["O", 0.0959, 0.4481, 0.1689], ["O", 0.4108, 0.8241, 0.6033], ["O", 0.5339, 0.1885, 0.8821], ["Nb", 0.4426, 0.8846, 0.1649], ["O", 0.1592, 0.4752, 0.4617], ["O", 0.5385, 0.9725, 0.7676], ["O", 0.3257, 0.9893, 0.1779], ["Nb", 0.5624, 0.3575, 0.903], ["Nb", 0.1819, 0.9201, 0.8218], ["O", 0.6426, 0.7863, 0.6348], ["Nb", 0.7255, 0.7745, 0.9039], ["O", 0.5852, 0.9234, 0.2352], ["O", 0.2094, 0.2929, 0.744], ["O", 0.3969, 0.7849, 0.2911], ["O", 0.3138, 0.1412, 0.9149], ["O", 0.6715, 0.303, 0.0354], ["O", 0.773, 0.6429, 0.798], ["Nb", 0.9297, 0.5036, 0.1997], ["O", 0.1177, 0.9986, 0.3361], ["O", 0.6062, 0.3971, 0.769], ["Nb", 0.8044, 0.0167, 0.4909], ["Nb", 0.9304, 0.3417, 0.9018], ["Hf", 0.0712, 0.2769, 0.1247], ["O", 0.7559, 0.7694, 0.2854], ["O", 0.9593, 0.5413, 0.3533], ["O", 0.2259, 0.5313, 0.6796], ["Nb", 0.4392, 0.641, 0.942], ["Nb", 0.8134, 0.2256, 0.6958], ["O", 0.9019, 0.4635, 1.0], ["Nb", 0.2095, 0.396, 0.6011], ["O", 0.0127, 0.7609, 0.3687], ["O", 0.0904, 0.3119, 0.9432], ["Nb", 0.0214, 0.7676, 0.0441], ["O", 0.9128, 0.2269, 0.0311], ["O", 0.962, 0.4599, 0.7847], ["O", 0.911, 0.3323, 0.2064], ["O", 0.4284, 0.7668, 0.059], ["O", 0.1508, 0.2423, 0.2798], ["Nb", 0.7726, 0.2368, 0.1369], ["O", 0.5719, 0.7371, 0.8929], ["O", 0.1309, 0.051, 0.7486], ["O", 0.7757, 0.8681, 0.7934], ["O", 0.7777, 0.1629, 0.4305], ["O", 0.5353, 0.5145, 0.9694], ["Nb", 0.5386, 0.9122, 0.6174], ["O", 0.7749, 0.3245, 0.5797], ["O", 0.0771, 0.8867, 0.9386], ["Nb", 0.4587, 0.0467, 0.8935], ["Nb", 0.7447, 0.9069, 0.1979], ["O", 0.9731, 0.0832, 0.5438], ["O", 0.9598, 0.6988, 0.7076], ["O", 0.8655, 0.8793, 0.5759], ["O", 0.3776, 0.6127, 0.4984], ["O", 0.3075, 0.5774, 0.0258], ["O", 0.9675, 0.2198, 0.7447], ["O", 0.762, 0.0848, 0.6546], ["O", 0.6991, 0.4661, 0.419], ["O", 0.8726, 0.7175, 0.9704], ["Nb", 0.7314, 0.619, 0.363], ["O", 0.7571, 0.0797, 0.1587], ["Nb", 0.3846, 0.1769, 0.4895], ["Hf", 0.2667, 0.483, 0.1539], ["O", 0.3916, 0.3697, 0.8829], ["Nb", 0.2109, 0.0978, 0.2493], ["O", 0.232, 0.1313, 0.5457], ["Nb", 0.94, 0.6113, 0.8381], ["O", 0.377, 0.6548, 0.7989], ["O", 0.2277, 0.6179, 0.2866], ["O", 0.1346, 0.1116, 0.1101], ["Nb", 0.2594, 0.2869, 0.9012], ["O", 0.0704, 0.6561, 0.9269], ["O", 0.3319, 0.9302, 0.8701], ["O", 0.5048, 0.9899, 0.028], ["O", 0.4065, 0.4992, 0.2568], ["O", 0.6567, 0.9593, 0.4937], ["O", 0.1886, 0.8021, 0.7207], ["O", 0.1174, 0.8303, 0.1642], ["O", 0.782, 0.2862, 0.8428], ["O", 0.4598, 0.0558, 0.5583], ["O", 0.7973, 0.6606, 0.5096], ["Nb", 0.686, 0.3045, 0.432], ["O", 0.5749, 0.65, 0.362], ["O", 0.3543, 0.1465, 0.3389], ["Nb", 0.1125, 0.6145, 0.3991], ["O", 0.1673, 0.6983, 0.5184], ["O", 0.7105, 0.8567, 0.0505], ["O", 0.8649, 0.9614, 0.3391], ["O", 0.6932, 0.2897, 0.2696], ["O", 0.9128, 0.8743, 0.1405], ["O", 0.0738, 0.307, 0.5686], ["O", 0.5405, 0.2589, 0.467], ["O", 0.2564, 0.3282, 0.0745]]}, "structure_after_r2scan": {"lattice_angstrom": [[11.38, 0.048, -0.002], [0.048, 11.673, -0.158], [-0.002, -0.158, 11.619]], "sites_fractional": [["Hf", 0.2929, 0.6881, 0.6396], ["O", 0.9975, 0.6413, 0.1429], ["O", 0.7658, 0.5411, 0.2081], ["O", 0.3407, 0.3379, 0.5543], ["Nb", 0.0174, 0.8885, 0.2828], ["Nb", 0.4236, 0.6304, 0.3503], ["Nb", 0.0847, 0.1688, 0.6396], ["Nb", 0.8167, 0.7621, 0.6417], ["O", 0.0968, 0.4485, 0.1754], ["O", 0.4086, 0.827, 0.602], ["O", 0.5362, 0.1807, 0.8814], ["Nb", 0.4415, 0.8761, 0.1648], ["O", 0.1477, 0.4676, 0.4569], ["O", 0.5414, 0.9605, 0.7766], ["O", 0.3229, 0.9835, 0.18], ["Nb", 0.5754, 0.3442, 0.8727], ["Nb", 0.1786, 0.9225, 0.8243], ["O", 0.6481, 0.7939, 0.6334], ["Nb", 0.7308, 0.7811, 0.8988], ["O", 0.5864, 0.9153, 0.2391], ["O", 0.2019, 0.2866, 0.7437], ["O", 0.3976, 0.7783, 0.2894], ["O", 0.3115, 0.1381, 0.9135], ["O", 0.674, 0.293, 0.0334], ["O", 0.7796, 0.6514, 0.787], ["Nb", 0.9233, 0.5003, 0.179], ["O", 0.1169, 0.0056, 0.3463], ["O", 0.5803, 0.358, 0.7265], ["Nb", 0.794, 0.0224, 0.4899], ["Nb", 0.9244, 0.3359, 0.9033], ["Hf", 0.0765, 0.2748, 0.1272], ["O", 0.7654, 0.764, 0.2827], ["O", 0.9396, 0.5569, 0.346], ["O", 0.2109, 0.5355, 0.6804], ["Nb", 0.4485, 0.6317, 0.9315], ["Nb", 0.8123, 0.2185, 0.6861], ["O", 0.8948, 0.46, 0.0129], ["Nb", 0.1964, 0.4013, 0.599], ["O", 0.0201, 0.7669, 0.3695], ["O", 0.09, 0.3183, 0.9491], ["Nb", 0.0295, 0.7665, 0.0467], ["O", 0.9118, 0.2246, 0.0276], ["O", 0.961, 0.4617, 0.7958], ["O", 0.9124, 0.3304, 0.208], ["O", 0.4336, 0.7589, 0.0554], ["O", 0.1636, 0.2477, 0.2822], ["Nb", 0.7704, 0.2344, 0.1378], ["O", 0.576, 0.7363, 0.8886], ["O", 0.1302, 0.0536, 0.7511], ["O", 0.7876, 0.8765, 0.7947], ["O", 0.7719, 0.1625, 0.4212], ["O", 0.5555, 0.5071, 0.9316], ["Nb", 0.5379, 0.9148, 0.6196], ["O", 0.7832, 0.3217, 0.5767], ["O", 0.0722, 0.8871, 0.9389], ["Nb", 0.4599, 0.0397, 0.8994], ["Nb", 0.7472, 0.9105, 0.1972], ["O", 0.9376, 0.1164, 0.5791], ["O", 0.9724, 0.7025, 0.7014], ["O", 0.869, 0.8929, 0.573], ["O", 0.3802, 0.6117, 0.4998], ["O", 0.3235, 0.5654, 0.0244], ["O", 0.9632, 0.2224, 0.7725], ["O", 0.7264, 0.0921, 0.6514], ["O", 0.7053, 0.4684, 0.4202], ["O", 0.8783, 0.717, 0.9644], ["Nb", 0.7525, 0.6217, 0.3576], ["O", 0.7572, 0.0748, 0.161], ["Nb", 0.3889, 0.1841, 0.5006], ["Hf", 0.2738, 0.4811, 0.1554], ["O", 0.396, 0.3618, 0.8823], ["Nb", 0.2145, 0.098, 0.2573], ["O", 0.2164, 0.1468, 0.5464], ["Nb", 0.9493, 0.618, 0.8307], ["O", 0.377, 0.6494, 0.7932], ["O", 0.2283, 0.612, 0.2877], ["O", 0.1293, 0.107, 0.1193], ["Nb", 0.2607, 0.285, 0.9005], ["O", 0.0822, 0.6573, 0.9245], ["O", 0.3303, 0.9249, 0.8781], ["O", 0.5064, 0.9879, 0.0351], ["O", 0.4168, 0.4964, 0.2571], ["O", 0.6458, 0.9609, 0.486], ["O", 0.1875, 0.807, 0.7181], ["O", 0.1273, 0.8296, 0.1664], ["O", 0.7686, 0.3004, 0.8327], ["O", 0.4526, 0.0681, 0.5845], ["O", 0.8098, 0.6667, 0.511], ["Nb", 0.6858, 0.3125, 0.4296], ["O", 0.5858, 0.649, 0.3677], ["O", 0.3595, 0.1346, 0.3529], ["Nb", 0.1039, 0.6086, 0.3932], ["O", 0.1582, 0.6874, 0.5187], ["O", 0.7144, 0.8581, 0.0488], ["O", 0.8632, 0.9609, 0.3404], ["O", 0.6859, 0.2926, 0.2674], ["O", 0.918, 0.8734, 0.1419], ["O", 0.0515, 0.3203, 0.5893], ["O", 0.5374, 0.2645, 0.4677], ["O", 0.2604, 0.3237, 0.0774]]}, "run_times": ["r²SCAN and HSE06 on the channel in our DFT code, 2 runs (3 to 12 atoms): 8 to 30 s each on 16 vCPUs (AMD EPYC, Intel Xeon).", "melt and quench of the film with PET-MAD, 16 runs (119 atoms): 1,902 to 2,332 s each on 4 vCPUs (AMD EPYC).", "relaxation of the sheet on the film with PET-MAD and D3, 16 runs (155 atoms): 272 to 881 s each on 4 vCPUs (AMD EPYC, Intel Xeon).", "r²SCAN+rVV10 relaxation of the stack in our DFT code, 16 runs (155 atoms): 71 to 237 s each on 16 vCPUs (AMD EPYC, Intel Xeon).", "melt, quench and vibrations of the glass with PET-MAD, on its energy's gradient, 6 runs (100 atoms): 2,597 to 3,628 s each on 4 vCPUs (AMD EPYC, Intel Xeon).", "r²SCAN relaxation of the glass in our DFT code, 6 runs (100 atoms): 145 to 1,783 s each on 16 vCPUs (AMD EPYC, Intel Xeon).", "levels of the glass in our DFT code, once with HSE06 and twice with dielectric-dependent PBE0, 6 runs (100 atoms): 257 to 800 s each on 16 vCPUs (AMD EPYC, Intel Xeon)."]}